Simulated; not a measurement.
{"formula": "KCmW2O8", "space_group": "C2/c", "property": "refractive index and optical absorption", "method": {"name": "r²SCAN by independent particles, moved to HSE06's gap, without excitons, local fields, phonons or spin–orbit coupling", "program": "dft", "known_error": "We have no test on magnets, and in our tests on 54 other crystals with direct gaps over 1.2 eV, it missed the refractive index measured below the gap by 3% on average."}, "notes": ["Spin–orbit coupling, which is left out, narrows the band gap by an estimated 0.65 eV, and may move the onsets by as much.", "The onsets share the error of HSE06's gap. We have no test on such magnets, and in our tests on four magnetic dioxides of actinides HSE06 missed the measured gap by 0.3 eV on average.", "Coordinates of k are in the reciprocal axes of the conventional cell.", "The remaining notes are on the crystal's structure and ground state.", "Nearly all the compounds of Cm from which the hull is built are copies of like elements' compounds, so a missing competing phase is likelier than usual.", "In a wide-gap oxide of Ti, V, Nb, Ta, Mo or W, the gap in r²SCAN is typically 0 to 15% below the measured edge of absorption, by our tests.", "With spin–orbit coupling a gap in r²SCAN is usually too narrow, so it needn't be nearer the real one than the gap without.", "r²SCAN can choose the wrong magnetic order, or give one to a crystal that really has none."], "structure": {"cell": {"a": 10.81, "b": 10.561, "c": 7.638, "beta": 130.9}, "sites": [["K", "4e", 0, 0.2017, 0.25], ["Cm", "4e", 0, 0.7733, 0.25], ["W", "8f", 0.1941, 0.501, 0.736], ["O", "8f", 0.0243, 0.3937, 0.9751], ["O", "8f", 0.1296, 0.0787, 0.6867], ["O", "8f", 0.1894, 0.4272, 0.4423], ["O", "8f", 0.2301, 0.156, 0.1327]], "relaxed_in": "r²SCAN", "starting_structure": "a guess, made by putting other elements into another crystal's structure, with its cell estimated from like compounds, by learned potentials and a fit to DFT's volumes"}, "values": {"refractive_index_at_long_wavelengths": 2.05, "electronic_permittivity": 4.2, "refractive_index_at_589_nm": 2.09, "refractive_index_at_589_nm_by_polarisation": {"at 55° from c": 2.07, "at 14° from a": 2.1, "along b": 2.12}, "birefringence_at_long_wavelengths": 0.047, "birefringence_at_589_nm": 0.051, "abbe_number": 33, "onset_of_direct_absorption_at_1_per_μm_eV": 4.97, "onset_above_band_gap_eV": 0.08, "onset_of_direct_absorption_at_10_per_μm_eV": 5.21, "direct_absorption_at_589_nm_per_μm": 0, "efficiency_of_an_ideal_solar_cell_0.5_μm_thick_by_direct_absorption_percent": 0.0}, "ground_state": {"method": "r²SCAN", "program": "dft", "energy_above_hull_meV_per_atom": 0, "magnetic_order": "antiferromagnetic"}, "notes_on_the_results": {"notes": ["Every transition is moved up by 1.50 eV, which makes the least direct gap 4.97 eV, as in HSE06. The band gap in HSE06 is 4.89 eV, and without phonons nothing is absorbed between the two.", "The transition across r²SCAN's least direct gap, at a point near k = (0, 0.63, 0), is weak: its Kane energy 2|p|²/m is 0.07 eV, as a mean over polarisations. That is summed over the 2 transitions within about 0.03 eV of the lowest. The first transition at that point whose mean Kane energy is 1 eV or more lies 1.71 eV higher.", "The polarisations' onsets lie close together: their spread, from where one reaches 1 per μm to where all do, is 0.01 eV.", "Up to 12 eV, the mean ε₂, smoothed by 0.1 eV, has peaks of 7.2 at 6.9 eV and 4.8 at 11.2 eV.", "In a magnet one shift for all transitions is crude, and those within an ion's own shell, which colour many such crystals, are missing. If p, d or f levels of Cm and W form a band edge, spin–orbit coupling mixes them, which can brighten a weak or forbidden transition, though not one that parity forbids. r²SCAN misplaces the f levels of Cm, so the transitions from or to them are unreliable."]}, "run_times": {"this_property": ["HSE06 single point with band energies (24 atoms, 16 k-points, bands at 4 k-points, spin-polarised): 4.3 min on 16 vCPUs (Intel Xeon).", "r²SCAN single point with independent-particle optics, 2 runs (24 atoms, 5×5×5 k-mesh, spin-polarised): 2.8 min (1 k-point for the optics, 82 empty bands) and 36 min (116 empty bands, k·p interpolation between the k-points) on 16 vCPUs (Intel Xeon).", "Together these used 12 vCPU-hours."]}}